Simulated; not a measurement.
{"formula": "Mn2Fe3V(PO4)6", "space_group": "R3", "property": "orbital make-up of the electronic states", "method": {"name": "r²SCAN+U (U = 1.7 eV on Mn, 2.5 eV on Fe and 1 eV on V), with Löwdin's projections of the states", "program": "our DFT code", "known_error": "In our tests on eleven compounds of Cr to Ni, VASP's U, which acts on other orbitals than our DFT code's, gave the d states 1 to 9 points more of the valence edge, in one made the lowest empty state another band's, and moved the d states' centre up by up to 0.4 eV and the anion's p down by up to 0.6 in the five where those were compared, while another choice of orbitals often changes a share by 10 to 60% of itself."}, "notes": ["Our DFT code projects the states on free atoms' orbitals, made orthogonal by Löwdin's method, and our own script averages over energy, so counts and shares are approximate.", "A shell's centre is the mean energy of the middle 80% of its filled states, over all its element's atoms, and its marks are the means around their 10% and 90% points. Its count includes its share of the bonds, so a formally empty shell has one too.", "What a shell has below the lowest energy that is counted, as in the 2s bands of N, O and F, is left out, so its count can be short.", "Energies are from the valence-band top, and states are counted down to −12 eV. A shell may have gaps between its marks, so its centre is a mean and needn't be a level. Weight in a distant band can pull a mark far out, and the centre too.", "The U lowers the filled states of the shell that it acts on and raises the empty ones, so these figures depend on its size.", "The shares of the highest filled and the lowest empty state are means over any states that are degenerate with them. Those within 0.3 eV can differ, since a flatter band nearby can outweigh that state.", "The rest of the states lies in shells that aren't named, such as most elements' outer s, or in no orbital, as between the atoms. Most metals' empty p shells aren't projected on, so their neighbours' counts and shares take in part of that weight.", "The remaining notes are on the crystal's structure and ground state.", "In our tests on oxides, the gap in r²SCAN with a U missed measured ones by 0.5 eV on average, and was about as often too wide as too narrow.", "r²SCAN+U can choose the wrong magnetic order, or give one to a crystal that really has none."], "structure": {"cell": {"a": 8.555, "c": 20.865}, "sites": [["Mn", "3a", 0, 0, -0.0008], ["Mn", "3a", 0, 0, 0.4996], ["Fe", "3a", 0, 0, 0.144], ["Fe", "3a", 0, 0, 0.3528], ["Fe", "3a", 0, 0, 0.6418], ["V", "3a", 0, 0, 0.8515], ["P", "9b", 0.0411, 0.6706, 0.9141], ["P", "9b", 0.0409, 0.3727, 0.4135], ["O", "9b", 0.0074, 0.1834, 0.8071], ["O", "9b", 0.0116, 0.8379, 0.9157], ["O", "9b", 0.0285, 0.1903, 0.424], ["O", "9b", 0.1427, 0.6771, 0.8541], ["O", "9b", 0.1427, 0.6836, 0.9755], ["O", "9b", 0.1436, 0.4677, 0.3542], ["O", "9b", 0.1644, 0.6839, 0.2428], ["O", "9b", 0.167, 0.4793, 0.743]], "relaxed_in": "r²SCAN+U (U = 1.7 eV on Mn, 2.5 eV on Fe and 1 eV on V)", "starting_structure": "a calculated one from the Materials Project"}, "values": {"filled_shells": {"Mn 3d": {"electrons_per_atom": 5.1, "centre_eV": -2.12, "lower_mark_eV": -4.6, "upper_mark_eV": -0.3}, "Fe 3d": {"electrons_per_atom": 5.6, "centre_eV": -6.18, "lower_mark_eV": -8.2, "upper_mark_eV": -2.3}, "V 3d": {"electrons_per_atom": 2.8, "centre_eV": -5.01, "lower_mark_eV": -8.6, "upper_mark_eV": -1.9}, "P 3p": {"electrons_per_atom": 1.0, "centre_eV": -5.78, "lower_mark_eV": -7.7, "upper_mark_eV": -2.8}, "O 2p": {"electrons_per_atom": 5.1, "centre_eV": -3.61, "lower_mark_eV": -7.6, "upper_mark_eV": -1.1}}, "shares_within_0.3_eV_of_the_valence_band_top_percent": {"Mn 3d": 52, "O 2p": 41, "Fe 3d": 2, "P 3p": 1, "the rest": 5}, "shares_within_0.3_eV_of_the_conduction_band_bottom_percent": {"V 3d": 70, "O 2p": 25, "P 3p": 1, "Fe 3d": 1, "the rest": 3}, "shares_of_the_highest_filled_state_percent": {"Mn 3d": 48, "O 2p": 46, "Fe 3d": 1, "P 3p": 1, "the rest": 4}, "shares_of_the_lowest_empty_state_percent": {"V 3d": 74, "O 2p": 22, "P 3p": 1, "the rest": 4}, "other_spins_edge_below_the_valence_band_top_eV": 0.38, "other_spins_edge_above_the_conduction_band_bottom_eV": 0.03, "top_and_bottom_have_opposite_spins": true}, "ground_state": {"method": "r²SCAN+U", "program": "our DFT code", "energy_above_hull_meV_per_atom": 18, "magnetic_order": "ferrimagnetic"}, "run_times": {"this_property": ["Our DFT code, r²SCAN+U single point with density of states (36 atoms, 5×5×5 k-mesh, 8×8×8 k-mesh for the density of states, spin-polarised): 5.0 min on 16 vCPUs (AMD EPYC)."]}}